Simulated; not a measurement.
{"formula": "CaIrSn5", "space_group": "P4/mmm", "property": "optical response and colour of a metal", "method": {"name": "r²SCAN", "program": "dft", "known_error": "In our tests on 21 metals, its reflectance near 633 nm missed the measured one by 4 percentage points in the median, but by 19 to 28 in copper, TiN and AuAl₂, and in an earlier test by 38 in VN."}, "notes": ["The spectrum is that of independent particles, without local fields or spin–orbit coupling. The free electrons' damping isn't calculated, but taken as 0.1 eV. The transitions between bands are smeared by 0.1 eV, and their lifetimes, which would smooth peaks and dips, are left out.", "A reflectance is a flat surface's at normal incidence, and the colour is that of its mirror reflection in daylight. They and ε are means over polarisations. The film is free-standing and has that mean ε, and the sunlight is AM1.5G. The sphere is far smaller than the wavelength, and a value for a range is a mean over photon energy.", "The lowest plasmon is taken as the first energy at which ε₁ rises through zero with an ε₂ under 2, or under 5 if that zero is sharp. The strongest peak of energy loss can lie far higher. Over 8 eV ε₁ often grazes zero, so the plasmon can be many eV wide, and another zero could have counted. Its energy hasn't been tested against measurement.", "The remaining notes are on the crystal's structure and ground state.", "r²SCAN puts grey tin, the reference for Sn, about 0.1 eV per atom too far below white tin, the metal (against the real difference in Mehl et al., arXiv:2010.07168). So a metal's formation energy can be about 0.1 eV too high for each Sn atom, as our fit to measured intermetallics also finds, with a wide scatter. That changes its energy above the hull only where elemental Sn is a competing phase."], "structure": {"cell": {"a": 4.669, "c": 7.821}, "sites": [["Ca", "1a", 0, 0, 0], ["Ir", "1b", 0, 0, 0.5], ["Sn", "1c", 0.5, 0.5, 0], ["Sn", "4i", 0, 0.5, 0.3045]], "relaxed_in": "r²SCAN", "starting_structure": "a calculated one from the Alexandria database"}, "values": {"unscreened_plasma_energy_of_free_electrons_eV": 4.31, "polarisation_of_plasmon_and_onset": "none, as they are those of the mean ε", "lowest_plasmon_eV": 14.27, "interband_onset_eV": null, "reflectance_percent": {"450 nm": 62, "550 nm": 59, "633 nm": 60, "650 nm": 61}, "permittivity_at_633_nm": {"ε1": -2.7, "ε2": 28}, "interband_ε2": {"0.5 eV": 71, "0.75 eV": 58, "1 eV": 47, "1.25 eV": 35, "1.5 eV": 30, "2 eV": 27, "3 eV": 17, "5 eV": 7.0}, "plasmonic_quality_−ε1/ε2_at_633_nm": 0.1, "colour_CIELAB": {"L*": 82, "a*": 1, "b*": -2, "C*": 2}, "sunlight_absorbed_by_an_opaque_piece_percent": 37, "daylight_through_a_10_nm_film_percent": 16, "width_of_hyperbolic_range_eV": 0.0, "absorption_of_a_small_sphere_in_water_um2_per_um3": {"400 to 700 nm": 11, "700 to 1350 nm": 4.2}, "mean_interband_ε2_from_800_to_2500_nm": 47}, "ground_state": {"method": "r²SCAN", "program": "dft", "energy_above_hull_meV_per_atom": 107, "magnetic_order": "none"}, "notes_on_the_results": {"notes": ["The mean ε₁ first rises through zero at 1.56 eV, but with an ε₂ of 31 that is too damped to count as a plasmon. The lowest zero that is sharp, or has little loss, is the plasmon at 14.27 eV.", "The mean ε₂ of the transitions between bands is already over 1 at 0.3 eV, the lowest energy that is looked at, so no onset is given. A clear window, in which it stays under 1 just above the plasmon, is looked for only where the plasmon lies under 5 eV.", "The absorption of a small sphere of it in water has no strong, clear peak between 0.5 and 5 eV, but rises to 72 μm² per μm³ by 5 eV. The sphere's plasmon needs ε₁ near −3.5 and a small ε₂.", "From 0.65 eV to 0.93 eV, ε₁ is negative for one polarisation and positive for another, and that is the widest of several such stretches. But to count as hyperbolic it has to be larger in size than ε₂ in both, and no such range is 0.05 eV wide. Within that stretch it comes nearest at 0.80 eV, where ε is −15 + 56i across c and 7.4 + 66i along c."]}, "run_times": {"this_property": ["r²SCAN single point with independent-particle optics (7 atoms, 384 k-points, 192-point k-mesh for the optics, 107 bands, k·p interpolation between the k-points): 61 s on 4 vCPUs (Intel Xeon)."]}}